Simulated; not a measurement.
{"formula": "Rb3Ce2YTe6", "space_group": "C2/m", "property": "lattice thermal conductivity", "of": {"temperature_K": 600}, "method": {"name": "the phonons' Boltzmann equation with three-phonon, four-phonon and isotope scattering but none by spins, and wave-like tunnelling between branches, on forces from r²SCAN+rVV10", "program": "The DFT code, phono3py 4.13 and FourPhonon 1.3, with our own scripts for the force constants", "known_error": "In our test of r²SCAN near 300 K on 44 crystals that are bonded in three dimensions, it lay typically 13% above single crystals' measured values and 50% above polycrystals', and one in ten was off by a factor of 2. None of those was a metal or a magnet, or held hydrogen."}, "notes": ["Ce and Y are ordered here on sites with like surroundings, over which a real sample may mix them at random. The conductivity is the ordered model's. Scattering by disorder is left out, so the disordered alloy's may be several times lower, above all where it mixes unlike masses.", "The conductivity is a mean over directions, for the perfect lattice as it is at 0 K, whether or not that survives to this temperature.", "The force constants were fitted to the forces in 118 randomly displaced supercells, with Born charges found by perturbation theory with PBEsol+U, on the crystal as relaxed in that, with a U of 4 eV on Ce.", "The forces are those of the antiferromagnetic state that was calculated, at 0 K. Heat that the spins carry is left out, and so is their scattering of phonons. That scattering would lower the lattice's part, above all where the spins are disordered. In our test at 300 K, MnF₂, MnO and MnTe, and NiO and Fe₂O₃ with a U, came out at 0.7 to 1.4 times their measured conductivities, but Cr₂O₃ at 3.4 times.", "The strongest bonds set the cubic forces' share, which says little of a loosely held atom.", "The carriers' medians are weighted by the heat that each mode carries, and that of the free path needn't be the product of the other two. These medians follow whichever modes still carry the heat, so more scattering can raise them.", "Branches are counted from the lowest at each wavevector.", "The phonons' mesh has 810 wavevectors, and a listed mode's share of the heat is that of all its equivalent wavevectors together. The modes nearest Γ also stand for the longer waves that the mesh misses, so their shares, and those of the lowest frequencies, depend on the mesh. The four-phonon rates are sampled at random, so the lifetime and share of a mode that is scattered mostly that way can be far off.", "Tunnelling between branches is in the conductivity, and is left out of the shares of the heat and of the medians.", "An element's sites are numbered in the order in which the structure lists them.", "The heat capacity and the diffusivity too are the vibrations' alone.", "Wavevectors q are in the reciprocal axes of the conventional cell.", "The values leave out spin–orbit coupling.", "The remaining notes are on the crystal's structure and ground state.", "r²SCAN leaves the 4f electron of trivalent Ce at the Fermi level, which can make an insulator a metal. A partly filled 4f shell has several states in r²SCAN, and a calculation can end in one that is up to 0.1 eV per atom above the lowest.", "r²SCAN+rVV10 can choose the wrong magnetic order, or give one to a crystal that really has none."], "caution": "Some of these results are doubtful; see the notes after them.", "values": {"conductivity_W_per_m_K": 1.2, "conductivity_by_axis_W_per_m_K": {"a": 1.4, "b": 1.2, "c": 0.93}, "principal_conductivities_W_per_m_K": [0.87, 1.2, 1.4], "isotopically_pure_conductivity_W_per_m_K": 1.2, "conductivity_in_100_nm_grains_W_per_m_K": 1.0, "conductivity_by_axis_within_one_100_nm_grain_W_per_m_K": {"a": 1.2, "b": 1.1, "c": 0.81}, "frequency_below_which_heat_is_carried_in_100_nm_grains_cm-1": {"50%": 45, "90%": 83}, "percent_of_heat_by_the_lowest_three_branches_in_100_nm_grains": 50, "lattice_thermal_diffusivity_mm2_per_s": 1.1, "isochoric_heat_capacity_MJ_per_m3_K": 1.06, "heat_carriers": {"median_free_path_nm": 7.9, "median_speed_km_per_s": 1.5, "median_lifetime_ps": 5.2, "percent_of_heat_capacity_that_carries_half_the_heat": 4.2}, "frequency_below_which_heat_is_carried_cm-1": {"50%": 42, "90%": 80}, "percent_of_heat_by_frequency_cm-1": {"0 to 10": 5, "10 to 20": 16, "20 to 30": 13, "30 to 40": 15, "40 to 50": 17, "50 to 60": 13, "60 to 70": 7, "70 to 80": 6, "80 to 90": 4, "90 to 100": 1, "over 100": 4}, "percent_of_heat_by_branch": {"1": 22, "2": 17, "3": 17, "4": 5, "5": 6, "6": 5, "7 to 36": 27}, "modes_that_carry_the_most_heat": [{"branch": 3, "at": "q = (1/9, 0, 0)", "equivalent_wavevectors": 2, "frequency_cm-1": 15, "speed_km_per_s": 3.1, "lifetime_ps": 46, "percent_of_heat": 2.0}, {"branch": 1, "at": "q = (1/9, 0, −1/9)", "equivalent_wavevectors": 2, "frequency_cm-1": 9, "speed_km_per_s": 1.6, "lifetime_ps": 180, "percent_of_heat": 1.9}, {"branch": 1, "at": "q = (0, 1/5, 1/9)", "equivalent_wavevectors": 4, "frequency_cm-1": 11, "speed_km_per_s": 1.9, "lifetime_ps": 63, "percent_of_heat": 1.6}, {"branch": 3, "at": "q = (0, 0, 1/9)", "equivalent_wavevectors": 2, "frequency_cm-1": 13, "speed_km_per_s": 3.0, "lifetime_ps": 39, "percent_of_heat": 1.4}, {"branch": 1, "at": "q = (0, 1/5, 0)", "equivalent_wavevectors": 2, "frequency_cm-1": 7, "speed_km_per_s": 1.5, "lifetime_ps": 100, "percent_of_heat": 1.1}, {"branch": 3, "at": "q = (0, 1/5, 0)", "equivalent_wavevectors": 2, "frequency_cm-1": 16, "speed_km_per_s": 3.3, "lifetime_ps": 21, "percent_of_heat": 1.0}, {"branch": 2, "at": "q = (1/9, 0, −1/9)", "equivalent_wavevectors": 2, "frequency_cm-1": 9, "speed_km_per_s": 1.6, "lifetime_ps": 100, "percent_of_heat": 1.0}, {"branch": 1, "at": "q = (1/9, 0, 1/9)", "equivalent_wavevectors": 2, "frequency_cm-1": 13, "speed_km_per_s": 1.7, "lifetime_ps": 100, "percent_of_heat": 0.9}], "heat_capacity_weighted_anharmonic_linewidth_percent_of_frequency": 3.5, "that_linewidth_without_four_phonon_scattering_percent": 2.3, "cubic_forces_at_classical_thermal_displacements_percent_of_harmonic": 30, "four_phonon_percent_of_heat_carrying_phonons_scattering": 17, "tunnelling_percent_of_conductivity": 18}, "structure": {"cell": {"a": 7.986, "b": 13.833, "c": 8.832, "beta": 107.55}, "sites": [["Rb", "2a", 0, 0, 0], ["Rb", "4g", 0, 0.3307, 0], ["Ce", "4h", 0, 0.1663, 0.5], ["Y", "2d", 0, 0.5, 0.5], ["Te", "4i", 0.2445, 0, 0.7067], ["Te", "8j", 0.2308, 0.3376, 0.7056]], "relaxed_in": "r²SCAN+rVV10", "starting_structure": "a calculated one from the Alexandria database"}, "ground_state": {"method": "r²SCAN+rVV10", "program": "dft", "energy_above_hull_meV_per_atom": 2, "magnetic_order": "antiferromagnetic"}, "notes_on_the_results": {"notes": ["The direction of the lowest principal value lies 4° from the normal to a and b.", "The conductivity would be 21% higher without four-phonon scattering, and 1% lower in the relaxation-time approximation.", "Our own correction for the longest sound waves, which phono3py's mesh samples poorly, gives 6% of the conductivity.", "The grains' walls are taken to scatter every phonon. The conductivity in grains includes 0.21 W/(m K) of tunnelling, which was calculated again with the walls' scattering added to the modes' widths. The values by axis within one grain include tunnelling.", "Tunnelling isn't calculated again for the mean values without four-phonon scattering and with one isotope of each element, but is held at 0.21 W/(m K).", "By the fitted force constants, the lowest optical mode at Γ is 53 cm⁻¹, with 51% of its kinetic energy on Te (38% on Te2 and 13% on Te1), 36% on Ce and 13% on Rb (13% on Rb2); and the lowest mode of the waves that double the cell, at q = (0, 0, 1/2), is 30 cm⁻¹, moving the atoms mostly along b, with 63% of its kinetic energy on Te (42% on Te2 and 21% on Te1) and 28% on Ce. Under 40 cm⁻¹ the fit can be off by tens of cm⁻¹, and can hide a weak instability. A mode can be low because its atoms are heavy, so these shares needn't show which atom is held most loosely.", "The fitted force constants give no imaginary phonon.", "Its stability wasn't tested further by a spectrum from frozen waves.", "The remaining notes are on the crystal's structure and ground state.", "Beside the open 4f shell of trivalent Ce, the gap in r²SCAN+rVV10 usually opens at the 4f levels, and one of this size was typically a third of HSE06's in our tests."]}, "run_times": {"this_property": ["Drawing of randomly displaced supercells: 1 s on 4 vCPUs (AMD EPYC).", "r²SCAN+rVV10 single point, 122 runs (spin-polarised): from 28 s (36 atoms, 4 k-points) to 5.9 min (60 atoms, 9 k-points) on 16 vCPUs (Intel Xeon), summing to 3.5 h.", "PBEsol+U single point, 4 runs (12 atoms, spin-polarised): from 48 s (18 k-points, light settings) to 86 s (3×3×3 k-mesh) on 4 vCPUs (Intel Xeon), summing to 4.2 min.", "PBEsol+U search for the lowest filling of the orbitals, 2 runs (12 atoms, 8 k-points, spin-polarised, light settings): 20 s to 2.8 min each on 4 vCPUs (Intel Xeon).", "PBEsol+U relaxation, 2 runs (12 atoms, spin-polarised): 83 s (3×3×3 k-mesh, 5 steps) and 2.6 min (100 k-points, 2 steps) on 16 vCPUs (Intel Xeon).", "PBEsol+U single point with band energies, 5 runs (12 atoms, 100 k-points, spin-polarised): from 83 s (bands at 9 k-points) to 4.8 min (bands at 43 k-points) on 16 vCPUs (Intel Xeon), summing to 12 min.", "PBEsol+U DFPT permittivity and Born charges with their ground state (12 atoms, 40 k-points, 160-point k-mesh for the field's response in a reduced basis, spin-polarised): 8.6 min on 16 vCPUs (Intel Xeon).", "PBEsol+U DFPT permittivity and Born charges with their ground state (12 atoms, 180 k-points, 640-point k-mesh for the field's response in a reduced basis, spin-polarised): 17 min on 32 vCPUs (Intel Xeon).", "phono3py and FourPhonon, phonon Boltzmann transport with three-phonon scattering and randomly sampled four-phonon processes, after a fit of force constants to given forces (12 atoms, 810 three-phonon q-points): 6.3 min on 16 vCPUs (AMD EPYC).", "Together these used 74 vCPU-hours."]}}